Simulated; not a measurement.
{"material": "TiH₂ on GaN(0001)", "family": "contacts to nitride semiconductors", "design": {"semiconductor": "GaN", "face": "(0001)", "contact": "TiH2"}, "name": "TiH₂ on GaN(0001)", "semiconductor": "GaN", "semiconductor_face": "(0001)", "contact": "TiH2", "contact_structure": "relaxed from COD 2310984", "contact_space_group": "I4/mmm", "spin": "none, so any magnetic order is left out", "terminating_element": null, "segregated_element": null, "method": "Periodic cells of alternating semiconductor and contact, each with two interfaces and its own orientation of the contact, which takes the strain. The learned potential PET-MAD chose each cell's endings and arrangement. Our DFT code then relaxed all but the semiconductor's middle in r²SCAN (PAW, 480 eV). A barrier joins r²SCAN's Fermi level to the bulk's HSE06 band edges through the electrostatic potential in that middle, with spin–orbit coupling in the valence edge. It is the named face's, and the interface energy is the mean of that face's and the opposite one's. The interface energy is against the bulk semiconductor and the strained contact, whose strain energy is the learned potential's, at the chemical potentials given, which are in the middle of any range that is left free, and against the pure element for any added atoms. That with no reservoir has each cell at the potentials that favour it least, of those that the two crystals allow. A relaxation has settled once its forces are under 0.12 eV/Å and the next step promises under 0.03 eV, or once they are under 0.35 eV/Å and two steps have gained under 0.03 eV.", "check_against_measurements": {"summary": "This method failed its comparison with measurements on such contacts. Against published electron barriers of 13 contacts on GaN and AlN, it was 1.16 eV off (root mean square), though studies of n-type and p-type layers differ by more than that among themselves. Within one study, the difference between two contacts was 1.00 eV off, which is worse than the 0.42 eV of predicting none. AlGaN₂, BN, most compounds and interface energies are unchecked. That comparison came before the search was made to favour stoichiometric faces, and a rerun of most of its cases was still worse than predicting none. The calculated gaps of GaN and AlN are 3.15 and 5.61 eV, against a measured 3.43 (Liu et al., MRS Proceedings) and 6.02 (Physical Review B 82, 075208, 2010). So these values are this method's, and aren't known to be a real contact's.", "properties": {}}, "notes": ["on this polar face the barrier is rough, as the potential's slope in the semiconductor's middle is followed in a straight line to the face", "every interface is clean and at 0 K; the search lets the outer 3 to 4 Å of each crystal mix, which for a reactive metal can take up most or all of the contact, as that may be only 11 Å thick", "the search is short and can miss the lowest arrangement, and the barriers have no image lowering or band bending", "the k-mesh is shifted to leave out the zone's centre, so states at a band's very edge aren't sampled; a negative barrier means that the Fermi level lies in the band, and its size is rough", "VASP supplied the band edges' small steps from the k-mesh to the true extrema, and the spin–orbit shift", "in choosing the cells, any more or less N than a stoichiometric face has was priced at whichever end of the semiconductor's range of chemical potentials favours it least", "the search could add or remove outer atoms, so the element that meets the contact needn't be the one that usually ends this face"], "caution": "Some of these results are doubtful; see the notes after them.", "electron_barrier_eV": 1.87, "hole_barrier_eV": 1.29, "hse06_band_gap_eV": 3.15, "interface_energy_J_per_m2": -0.78, "interface_energy_with_no_reservoir_J_per_m2": 0.69, "values_are": "means over the cells", "cells_without_a_result": 0, "barrier_standard_error_eV": 0.27, "barrier_standard_error_is": "from the 0.27 eV by which such a contact's cells usually scatter", "chemical_potentials_against_the_elements_eV": {"Ga": -0.65, "N": -0.65, "Ti": -0.82, "H": -0.41}, "cells": [{"contact_face": "(101)", "contact_strains_percent": [5.1, -0.2], "area_angstrom2": 26.4, "formula": "H33Ga24N27Ti20", "electron_barrier_eV": 1.87, "hole_barrier_eV": 1.29, "interface_energy_J_per_m2": -0.78, "rough_electron_barrier_at_the_opposite_face_eV": 1.04, "depth_of_the_deepest_atom_whose_bonding_differs_from_the_bulks_angstrom": 5.2, "k_mesh": [6, 6, 1], "largest_force_eV_per_angstrom": 0.057, "relaxation_settled": true, "thickest_mixed_layer_angstrom": 1.2, "contact_atoms": 53, "contact_atoms_over_3.6_angstrom_from_the_semiconductors": 33, "structure_from_the_learned_potential": {"lattice_angstrom": [[0.0, 5.523, 0.0], [-4.783, -2.761, 0.0], [-0.018, 1.81, 37.883]], "species": ["Ti", "Ti", "Ti", "H", "H", "H", "H", "H", "H", "Ti", "Ti", "Ti", "H", "H", "H", "N", "N", "N", "Ga", "Ga", "Ga", "N", "N", "N", "Ga", "Ga", "Ga", "N", "N", "N", "Ga", "Ga", "Ga", "N", "N", "N", "Ga", "Ga", "Ga", "N", "N", "N", "Ga", "Ga", "Ga", "N", "N", "N", "Ga", "Ga", "Ga", "N", "N", "N", "Ga", "Ga", "Ga", "Ga", "Ga", "Ga", "N", "N", "N", "Ti", "Ti", "N", "N", "N", "Ti", "Ti", "Ti", "H", "H", "H", "H", "H", "H", "Ti", "Ti", "Ti", "H", "H", "H", "H", "H", "H", "Ti", "Ti", "Ti", "H", "H", "H", "H", "H", "H", "Ti", "Ti", "Ti", "H", "H", "H", "H", "H", "H"], "cartesian_positions_angstrom": [[-4.775, 0.92, -15.315], [-3.181, -1.842, -15.315], [-1.586, 0.92, -15.315], [-3.181, -0.002, -14.72], [-4.775, -2.763, -14.72], [-1.586, 2.759, -14.72], [-4.772, 0.92, -13.387], [-3.178, 3.681, -13.387], [-1.584, 0.92, -13.387], [-3.178, 0.001, -12.724], [-4.772, 2.762, -12.724], [-1.584, 2.762, -12.724], [-4.773, -0.921, -12.41], [-3.179, 1.84, -12.41], [-1.585, 4.602, -12.41], [-1.589, 2.761, -10.688], [-3.183, -0.001, -10.688], [-4.778, 2.761, -10.688], [-3.183, 1.84, -10.041], [-4.777, -0.921, -10.041], [-1.588, -0.921, -10.041], [-3.185, 1.842, -8.098], [-4.78, -0.92, -8.098], [-1.592, -0.92, -8.098], [-4.78, -2.761, -7.456], [-3.186, 0.001, -7.456], [-1.591, 2.762, -7.456], [-3.186, -0.0, -5.508], [0.001, 0.001, -5.508], [-1.594, 2.761, -5.508], [0.002, 1.842, -4.866], [-1.592, -0.92, -4.866], [-3.187, 1.841, -4.866], [0.0, 1.841, -2.917], [-1.594, -0.92, -2.917], [-3.188, 1.841, -2.917], [-3.188, 0.0, -2.277], [0.0, 0.0, -2.277], [-1.594, 2.761, -2.277], [-3.188, 0.0, -0.32], [0.0, 0.0, -0.32], [-1.594, 2.761, -0.32], [0.0, 1.841, 0.32], [-1.594, -0.92, 0.32], [-3.188, 1.841, 0.32], [0.0, 1.841, 2.277], [-1.594, -0.92, 2.277], [-3.188, 1.841, 2.277], [-3.188, 0.0, 2.917], [0.0, 0.0, 2.917], [-1.594, 2.761, 2.917], [-3.192, -0.003, 4.884], [-0.004, -0.002, 4.849], [-1.599, 2.76, 4.884], [-0.004, 1.824, 5.544], [-1.584, -0.914, 5.546], [-3.206, 1.846, 5.544], [-0.003, 1.726, 8.05], [-1.503, -0.873, 8.053], [-3.284, 1.888, 8.051], [-4.786, 0.758, 8.997], [-1.734, 0.995, 9.0], [-3.058, -1.768, 8.999], [-3.2, -0.01, 10.25], [-1.603, 2.75, 10.252], [-1.684, -0.976, 11.468], [-3.116, 1.785, 11.466], [-0.01, 1.926, 11.467], [-4.789, 0.992, 12.475], [-1.534, 0.873, 12.476], [-3.265, -1.887, 12.478], [-0.008, -0.009, 13.234], [-3.198, -0.011, 13.237], [-1.604, 2.751, 13.237], [-0.011, 3.669, 14.432], [-1.606, 0.908, 14.434], [-3.2, -1.853, 14.434], [-1.607, 2.748, 15.064], [-3.202, -0.013, 15.064], [-0.014, -0.014, 15.076], [-3.2, 1.824, 15.67], [-1.61, -0.937, 15.67], [-0.013, 1.828, 15.67], [-0.015, 5.501, 16.989], [-1.61, 2.739, 16.985], [-3.204, -0.022, 16.985], [-0.017, 1.82, 17.581], [-1.611, 4.58, 17.58], [-3.205, 1.819, 17.581], [-3.205, 3.658, 18.177], [-0.016, 3.658, 18.177], [-1.61, 0.897, 18.177], [-0.014, 1.813, 19.483], [-1.608, 4.574, 19.483], [-3.202, 1.813, 19.483], [-0.015, 3.655, 20.08], [-1.609, 0.893, 20.08], [-3.204, 3.655, 20.08], [-3.203, -0.029, 20.668], [-0.014, 5.493, 20.668], [-1.608, 2.732, 20.668], [-0.01, 3.649, 21.985], [-1.604, 0.888, 21.985], [-3.198, 3.649, 21.985]]}, "structure_relaxed_in_r2scan": {"lattice_angstrom": [[0.0, 5.523, 0.0], [-4.783, -2.761, 0.0], [-0.011, 1.8, 37.791]], "species": ["Ti", "Ti", "Ti", "H", "H", "H", "H", "H", "H", "Ti", "Ti", "Ti", "H", "H", "H", "N", "N", "N", "Ga", "Ga", "Ga", "N", "N", "N", "Ga", "Ga", "Ga", "N", "N", "N", "Ga", "Ga", "Ga", "N", "N", "N", "Ga", "Ga", "Ga", "N", "N", "N", "Ga", "Ga", "Ga", "N", "N", "N", "Ga", "Ga", "Ga", "N", "N", "N", "Ga", "Ga", "Ga", "Ga", "Ga", "Ga", "N", "N", "N", "Ti", "Ti", "N", "N", "N", "Ti", "Ti", "Ti", "H", "H", "H", "H", "H", "H", "Ti", "Ti", "Ti", "H", "H", "H", "H", "H", "H", "Ti", "Ti", "Ti", "H", "H", "H", "H", "H", "H", "Ti", "Ti", "Ti", "H", "H", "H", "H", "H", "H"], "cartesian_positions_angstrom": [[-4.779, 0.923, -15.312], [-3.185, -1.839, -15.312], [-1.59, 0.923, -15.312], [-3.184, 0.002, -14.731], [-4.779, -2.76, -14.73], [-1.59, 2.763, -14.731], [-4.777, 0.919, -13.365], [-3.183, 3.68, -13.365], [-1.589, 0.919, -13.365], [-3.182, -0.002, -12.746], [-4.777, 2.76, -12.746], [-1.588, 2.759, -12.746], [-4.776, -0.922, -12.427], [-3.182, 1.839, -12.427], [-1.588, 4.6, -12.427], [-1.591, 2.76, -10.713], [-3.185, -0.001, -10.713], [-4.779, 2.76, -10.713], [-3.185, 1.84, -10.056], [-4.779, -0.921, -10.056], [-1.591, -0.921, -10.056], [-3.186, 1.841, -8.099], [-4.781, -0.921, -8.099], [-1.593, -0.92, -8.099], [-4.781, -2.762, -7.457], [-3.187, -0.0, -7.457], [-1.592, 2.761, -7.457], [-3.187, -0.0, -5.508], [0.001, 0.001, -5.508], [-1.594, 2.761, -5.508], [0.001, 1.841, -4.866], [-1.593, -0.92, -4.866], [-3.188, 1.841, -4.866], [0.0, 1.841, -2.917], [-1.594, -0.92, -2.917], [-3.188, 1.841, -2.917], [-3.188, 0.0, -2.277], [0.0, 0.0, -2.277], [-1.594, 2.761, -2.277], [-3.188, 0.0, -0.32], [0.0, 0.0, -0.32], [-1.594, 2.761, -0.32], [0.0, 1.841, 0.32], [-1.594, -0.92, 0.32], [-3.188, 1.841, 0.32], [0.0, 1.841, 2.277], [-1.594, -0.92, 2.277], [-3.188, 1.841, 2.277], [-3.188, 0.0, 2.917], [0.0, 0.0, 2.917], [-1.594, 2.761, 2.917], [-3.19, -0.002, 4.879], [-0.002, -0.002, 4.848], [-1.596, 2.76, 4.879], [-0.002, 1.824, 5.546], [-1.583, -0.915, 5.547], [-3.203, 1.846, 5.546], [-0.004, 1.732, 8.047], [-1.509, -0.875, 8.05], [-3.284, 1.888, 8.047], [-4.787, 0.756, 9.005], [-1.737, 0.995, 9.006], [-3.057, -1.767, 9.005], [-3.197, -0.006, 10.275], [-1.602, 2.748, 10.277], [-1.686, -0.977, 11.468], [-3.113, 1.785, 11.467], [-0.008, 1.93, 11.466], [-4.793, 1.007, 12.505], [-1.524, 0.867, 12.51], [-3.278, -1.893, 12.504], [-0.009, -0.008, 13.233], [-3.198, -0.009, 13.233], [-1.604, 2.753, 13.233], [-0.012, 3.68, 14.462], [-1.598, 0.904, 14.463], [-3.208, -1.857, 14.462], [-1.606, 2.75, 15.076], [-3.2, -0.011, 15.076], [-0.011, -0.012, 15.101], [-3.198, 1.826, 15.672], [-1.609, -0.935, 15.671], [-0.013, 1.832, 15.672], [-0.015, 5.504, 16.993], [-1.609, 2.743, 16.985], [-3.203, -0.018, 16.985], [-0.015, 1.824, 17.576], [-1.611, 4.582, 17.575], [-3.202, 1.821, 17.576], [-3.204, 3.661, 18.147], [-0.015, 3.662, 18.147], [-1.609, 0.9, 18.147], [-0.014, 1.813, 19.456], [-1.608, 4.574, 19.456], [-3.202, 1.813, 19.456], [-0.014, 3.654, 20.028], [-1.608, 0.892, 20.028], [-3.203, 3.653, 20.028], [-3.202, -0.03, 20.604], [-0.014, 5.493, 20.604], [-1.608, 2.732, 20.604], [-0.008, 3.644, 21.915], [-1.602, 0.882, 21.915], [-3.196, 3.644, 21.915]]}}], "notes_on_the_results": {"notes": ["in cell 1 one or more of the contact's atoms have at least four N neighbours, as in their nitride, which the mixed layer's thickness can miss; the barrier is that of this reacted interface", "in cell 1 the two interfaces together hold much more N than the semiconductor's formula gives, as the search could add and remove atoms; a real contact with less N to draw on could have another barrier", "a negative interface energy may mean that the two crystals gain by reacting, or may come from where a free chemical potential was put in its range. The barrier is that of the arrangements found, and another search could give a different one", "the search could add or remove atoms at the chemical potentials given, as if from a reservoir, and the interface energy includes what that gained; had the two crystals been their only source, with pure elements left over, the same cells would give 0.69 J/m², or less if those elements reacted in turn", "the learned potential has this contact's own cell up to 6% from r²SCAN's, so its choice of cells, and the strain energy that the interface energy rests on, are less sure"]}, "run_times": ["structure search with the learned potential PET-MAD, 2 runs (104 to 236 atoms): 433 to 1,752 s each on 16 vCPUs (AMD EPYC, Intel Xeon).", "r²SCAN relaxation in our DFT code (104 atoms): 143 s on 16 vCPUs (AMD EPYC).", "r²SCAN single point in our DFT code (104 atoms): 291 s on 16 vCPUs (AMD EPYC)."]}